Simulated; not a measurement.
{"formula": "Na2Ga2GeS6", "space_group": "Fdd2", "property": "the gap and the moments in HISS, a hybrid with two range separations", "method": {"name": "a middle-range hybrid, starting from the crystal as relaxed in r²SCAN", "program": "dft", "run_in": "HISS", "in_general": "HISS has exact exchange only at middle range (Lucero et al., 2012). Spin–orbit coupling and zero-point motion are left out. Allowing for those, in our tests it usually beat HSE06 in main-group semiconductors above 1.5 eV (tetrahedral ones mostly within 0.3), copper and silver halides, and wide-gap ionic crystals, though there it stays too narrow. Narrower gaps were too wide, and transition-metal oxides' by up to 3 eV. The DFT code gives the levels and the moments, and our own scripts find the band edges among them.", "caveats": ["The authors of HISS fitted its three parameters partly to the band gaps of a small set of solids, and this crystal may have been among them."]}, "notes": ["The DFT code calculated the crystal as relaxed in r²SCAN, with no atom moved, in HISS, which has exact exchange only at middle range, on PBE: at most 36%, where two electrons are 0.8 Å apart, and none where they meet or are far apart."], "structure": {"cell": {"a": 12.588, "b": 22.667, "c": 7.322}, "sites": [["Na", "16b", 0.0834, 0.2049, 0], ["Ga", "16b", 0.1092, 0.1171, 0.538], ["Ge", "8a", 0, 0, 0.2536], ["S", "16b", 0.0502, 0.4251, 0.5806], ["S", "16b", 0.0643, 0.3612, 0.0689], ["S", "16b", 0.1109, 0.2735, 0.6763]], "relaxed_in": "r²SCAN", "starting_structure": "a measured one from the Crystallography Open Database"}, "values": {"band_gap_by_HISS_in_eV": 4.43, "excess_of_the_least_direct_gap_over_the_band_gap_by_HISS_in_eV": 0}, "notes_on_the_results": {"notes": ["Band gap (HISS): 4.43 eV, direct, at Γ. r²SCAN's own gap is 3.25 eV, and direct."]}, "run_times": {"this_calculation": ["HISS single point with band energies (22 atoms, 15 k-points, bands at 5 k-points): 3.8 min on 16 vCPUs (Intel Xeon)."]}}